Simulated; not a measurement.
{"formula": "LiZnNbO4", "space_group": "P4_322", "property": "the electronic and static permittivities, Born charges and optical vibrations at Γ", "method": {"name": "the dielectric response, starting from the crystal as relaxed in r²SCAN0", "program": "our DFT code", "run_in": "r²SCAN0", "by_quantity": ["birefringence: r²SCAN0, of the electrons alone, at long wavelengths; in size", "refractive index: r²SCAN0, of the electrons alone, at long wavelengths"], "in_general": "Perturbation theory gives the electronic permittivity and, except in most magnets, the Born charges. Where it can't take the ground state's functional, another stands in. Harmonic vibrations give the ions' part. Against measurements, r²SCAN's electronic permittivity was typically 5% off (HSE06's 2%), at worst 31% high or 66% low, and the top frequency 3%. Across 120 crystals, r²SCAN's static permittivity was typically 4% off below 20, and 21% above. Our DFT code gives the electrons' response and force constants. A repeat uses VASP. Our own scripts take slopes where runs give only forces or Berry phases, impose symmetry and sum rules, find the modes, and apply Gonze and Lee's formulas.", "caveats": ["Our DFT code calculated the response to a field and the vibrations at Γ by perturbation theory in r²SCAN0, for the relaxed crystal. The force constants come from a coarser k-mesh than usual, and are corrected by the change that r²SCAN shows between the two. The field's k-mesh was a little too coarse. So the response is corrected by two thirds of the change that r²SCAN shows from that mesh to a converged one, since HSE06's electronic permittivity changed by about that share in our tests.", "Those differ slightly, which adds to the error of any difference between the runs, and can by itself fail a check."]}, "values": {"electronic_permittivity": 3.77, "static_permittivity": 15.0, "refractive_index": 1.941, "birefringence": 0.03, "lowest_optical_vibration_at_Γ_in_cm⁻¹": 93, "highest_vibration_at_Γ_without_the_longitudinal_shift_in_cm⁻¹": 851, "highest_vibration_at_Γ_with_the_longitudinal_shift_in_cm⁻¹": 878}, "structure": {"cell": {"a": 6.043, "c": 8.326}, "sites": [["Li", "4a", 0, 0.2154, 0], ["Zn", "4c", 0.2585, 0.2585, 0.625], ["Nb", "4b", 0.5, 0.2137, 0], ["O", "8d", 0.0178, 0.2642, 0.2533], ["O", "8d", 0.2664, 0.4815, 0.0166]], "relaxed_in": "r²SCAN0", "starting_structure": "a measured one from the Crystallography Open Database"}, "notes_on_the_results": {"notes": ["Our DFT code calculated the response to a field and the vibrations at Γ by perturbation theory in r²SCAN0, for the relaxed crystal. The force constants come from a coarser k-mesh than usual, and are corrected by the change that r²SCAN shows between the two. The field's k-mesh was a little too coarse. So the response is corrected by two thirds of the change that r²SCAN shows from that mesh to a converged one, since HSE06's electronic permittivity changed by about that share in our tests. Uncorrected, its mean is 3.72.", "Electronic permittivity ε∞, with the ions held: 3.73 in the plane of a and b and 3.84 along c, with a mean of 3.77. Well below the gap and above the vibrations, the mean gives a refractive index of 1.941, and the birefringence is 0.030, with the higher index for a field along c.", "Born charges in e, as means over directions: Li +1.08 (principal values +0.84, +0.91 and +1.48), Zn +2.42 (principal values +2.17, +2.40 and +2.69), Nb +5.66 (principal values +4.96, +5.54 and +6.48), O1 −2.18 (principal values −3.66, −1.58 and −1.28), O2 −2.40 (principal values −3.46, −2.47 and −1.28).", "Static permittivity, with the ions free and the cell held: 13.3 in the plane of a and b and 18.3 along c, with a mean of 15.0. Of the 11.2 that the ions add to the mean, 1.42 comes from the vibration at 240 cm⁻¹ (kinetic energy 49% O, 25% Zn and 20% Nb), 1.34 from that at 202 cm⁻¹ (61% O and 36% Zn) and 1.02 from that at 311 cm⁻¹ (71% O and 23% Nb). The lowest vibration that adds 0.1 or more is at 93 cm⁻¹ (60% Nb, 20% O and 11% Li), and adds 0.17. The polar vibrations' mean frequency, weighted by what each adds and taken over inverse squares, is 235 cm⁻¹.", "Optical vibrations at Γ, without the longitudinal shift, run from 93 to 851 cm⁻¹, and number 81. The lowest one's kinetic energy is 60% Nb, 20% O and 11% Li, and the highest one's 95% O. With the field that a long polar wave brings, the highest frequency in any direction is 878 cm⁻¹, and that vibration's kinetic energy is 86% O."]}, "run_times": {"this_calculation": ["Our DFT code, r²SCAN0 DFPT Γ-point phonons with their ground state (28 atoms, 18 k-points): 20 min on 16 vCPUs (AMD EPYC).", "Our DFT code, r²SCAN DFPT Γ-point phonons with their ground state, 2 runs (28 atoms): 31 s (18 k-points) and 43 s (36 k-points) on 16 vCPUs (AMD EPYC).", "Our DFT code, r²SCAN0 single point (28 atoms, 8 k-points): 16 s on 16 vCPUs (AMD EPYC).", "Our DFT code, r²SCAN0 DFPT permittivity and Born charges with their ground state (28 atoms, 8 k-points): 2.7 min on 16 vCPUs (AMD EPYC).", "Our DFT code, r²SCAN DFPT permittivity and Born charges with their ground state (28 atoms, 8 k-points): 59 s on 4 vCPUs (AMD EPYC).", "Our DFT code, r²SCAN DFPT permittivity and Born charges with their ground state (28 atoms, 36 k-points, further k-points of its own for the field's response): 17 s on 16 vCPUs (Intel Xeon).", "Together these used 6.6 vCPU-hours."]}}